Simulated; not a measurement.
{"step": "SiCl3CH3* → CH3* + SiCl3*", "face": "Cu(111)", "about": "Part of a network of reactions for the thermal atomic layer deposition of Cu on itself. The slab was cut from the crystal at rev-vdW-DF2's lattice (a = 3.608 Å), and is 6.2 Å thick, with its lowest 50% of atoms held. In rev-vdW-DF2's tests of this slab with Cl, CO and an adatom, a finer k-mesh than the energies' moved an energy of adsorption by up to 0.02 eV (1.4%), a wider cell (where the site was the same) by 0.03 eV (2.2%), and more held layers by 0.04 eV (3.0%), where the percentages are of those energies' mean size.", "method": "Plane-wave PAW DFT in our DFT code. rev-vdW-DF2 made the structures and vibrations, from starts that learned potentials proposed, and r²SCAN+rVV10, optB88-vdW and RPBE are single points on those structures. optB88-vdW is close kin to rev-vdW-DF2, so their agreement shows little, and RPBE has no dispersion, so it binds large fragments too weakly. A star marks what is adsorbed. Each fragment is alone in its cell on a clean face, where a film that grows is crowded and rough. Energies are electronic, with no zero-point energy unless they say so. The slab is Cu64, with its lowest 32 atoms held, in a cell of 0.90 nm² by 25 Å, with a dipole correction. Its k-mesh is 2×2 shifted for structures and 4×4 shifted for energies, which are extrapolated from a Gaussian smearing of 0.2 eV. Each energy had a search for lower electronic states. rev-vdW-DF2's also tested for a magnet, and the other methods have spin only where it found one. Wavenumbers are with the slab held still, so by the reduced mass the stretch of a bond to one of its atoms is too low, by up to about half where that atom is much the lighter. Reactants and products are each at their lowest found, and apart, from runs that aren't among those timed here. For a metal complex that any cycle doses, a whole silane, H2, O2, O3 and N2O, that is only among the forms in which it lands from the gas. Free molecules and solids were relaxed in rev-vdW-DF2 too, in cells and meshes of their own, and each method has one cutoff for them and the slab. Atoms count as bonded within 1.22 times the sum of their covalent radii plus 0.1 Å, and hollows of different stacking aren't told apart.", "search": "The learned potential PET-MAD began 36 scans and 80 guesses with the bonds half made, and refined the lowest. Another learned potential climbed from 32 copies of the lowest tops. DFT tried 3 of the lowest paths, and a lower one may exist. Moves between sites and conformers are taken to be faster than the step. One calculator jumped between all these structures, which is the likely cause of any warning on its trajectory's energy.", "known_errors": ["Against 15 barriers of small molecules on Ru, Rh, Ir and NiAl, derived from measurements (three are those of functionals that match molecular beams, one of them RPBE), the mean absolute error was 0.41 eV (46% of the mean size) in rev-vdW-DF2, 0.50 (55%) in r²SCAN+rVV10, 0.35 (39%) in optB88-vdW and 0.16 (18%) in RPBE. On average rev-vdW-DF2 put the 7 from the gas 0.56 eV (77%) too low, the 5 splittings on the surface 0.29 eV (31%) too low and the 3 recombinations 0.28 eV (22%) too high. In rev-vdW-DF2, 29 differences between them of over 0.2 eV (0.87 on average) were 58% off, and 86% had the right sign. So rev-vdW-DF2 missed our pass mark (0.2 eV and 25%, with differences under 50% off and 85% right in sign). RPBE met it. Trends between faces are barely tested. No measured case had a halogen, a precursor or a large ligand, or was on Mo or a silicide.", "A random 162 steps were searched again on PET-MAD alone, about three times as hard and from another seed. In rev-vdW-DF2 its top was over 0.1 eV lower (about 14% of a typical barrier) in 24, and that much higher in 11. Only 10 of the lower ones were converged saddles that lead to the products, and those were at most 0.5 eV lower.", "As a test of the program alone, VASP made r²SCAN+rVV10 single points on the same structures for 1099 steps of smaller fragments without spin. Its barriers differed from our DFT code's by a mean 0.004 eV (0.6% of their mean size), and by at most 0.03."], "outcome": "On the lowest proposed path DFT couldn't converge this step's saddle, so the barrier is only an estimate, which may be too high or too low. The top is no stationary point: DFT relaxed it with its reacting coordinates held where PET-MAD's path was highest, and with springs on any other bond within the adsorbate that was about to part. ", "reaction_energy_eV": {"rev-vdW-DF2": 0.49, "r²SCAN+rVV10": 0.22, "optB88-vdW": 0.6, "RPBE": 1.01, "range": "0.79 eV, 136% of their mean size (0.38 eV without RPBE)", "signs": "agree"}, "in_rev-vdW-DF2": {"apart": {"SiCl3CH3*": "no bond to the slab", "CH3*": "C to 3 Cu", "SiCl3*": "Si to 1 Cu; Cl to 1 Cu"}, "at_the_top": {"bonds_to_the_slab_Å": {"C1–Cu(s)": [2.1], "Si5–Cu(s)": [2.33, 2.42, 2.42], "Cl6–Cu(s)": [2.37], "Cl8–Cu(s)": [2.37]}, "own_bonds_Å": {"C1–H2": 1.11, "C1–H3": 1.11, "C1–H4": 1.1, "Si5–Cl6": 2.59, "Si5–Cl7": 2.08, "Si5–Cl8": 2.58}, "bader_charge_e": -0.78, "bader_charges_e": {"C1": -0.3, "H2": 0.0, "H3": 0.01, "H4": 0.03, "Si5": 1.24, "Cl6": -0.53, "Cl7": -0.7, "Cl8": -0.53}, "work_function_eV": {"clean": 5.02, "with_it": 4.99}, "d_band_centre_of_the_bonded_atoms_when_clean_eV": -2.44, "largest_move_of_a_slab_atom_Å": 0.3, "wavenumbers_cm-1": "156i 127i 10i 33 40 56 95 108 140 162 166 187 205 223 336 524 624 640 1189 1321 1394 2802 2871 2965"}}, "notes": ["SiCl3CH3* is taken as it lands from the gas, with no full bond from its Si to the slab. A form with one may be much lower, and may be the one in which it lands on another face.", "Past the top further bonds part, to give CH3* + SiCl* + 2 Cl*, so the path doesn't end at the equation's products, and any backward rate follows only from detailed balance.", "In RPBE the reactant lies above the free molecule at this structure, so that method's rates here mean little."], "run_times": ["a search for a fragment's poses with the learned potential PET-MAD (72 atoms): 598 s on 16 vCPUs (Intel Xeon).", "a search for a step's saddles with the learned potential PET-MAD (72 atoms): 4,220 s on 16 vCPUs (Intel Xeon).", "rev-vdW-DF2 search for a saddle and its ends in our DFT code, with the learned potential PET-MAD choosing the steps, 2 runs (72 atoms): 999 to 5,190 s each on 16 vCPUs (AMD EPYC).", "rev-vdW-DF2 relaxation of a slab in our DFT code (64 atoms): 33 s on 16 vCPUs (AMD EPYC).", "rev-vdW-DF2 single point on a slab in our DFT code, with a search for lower electronic states, 3 runs (64 to 72 atoms): 22 to 464 s each on 16 vCPUs (AMD EPYC).", "r²SCAN+rVV10 single point on a slab in our DFT code, with a search for lower electronic states, 2 runs (64 to 72 atoms): 210 to 409 s each on 16 vCPUs (AMD EPYC, Intel Xeon).", "optB88-vdW single point on a slab in our DFT code, with a search for lower electronic states, 2 runs (64 to 72 atoms): 73 to 113 s each on 16 vCPUs (Intel Xeon).", "RPBE single point on a slab in our DFT code, with a search for lower electronic states, 2 runs (64 to 72 atoms): 50 to 76 s each on 16 vCPUs (AMD EPYC).", "searches for saddles and their ends with a learned potential, and not DFT (72 atoms): 21 s on one shared H100.", "rev-vdW-DF2 force constants of an adsorbate by finite differences in our DFT code, 2 runs (72 atoms): 547 to 634 s each on 16 vCPUs (AMD EPYC, Intel Xeon)."]}